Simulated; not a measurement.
{"formula": "YGeF7", "space_group": "P2_1/c", "property": "lattice thermal conductivity", "of": {"temperature_K": 600}, "method": {"name": "the phonons' Boltzmann equation with three-phonon, four-phonon and isotope scattering, and wave-like tunnelling between branches, on forces from r²SCAN", "program": "The DFT code, phono3py 4.13 and FourPhonon 1.3, with our own scripts for the force constants", "known_error": "In our test of r²SCAN near 300 K on 7 crystals with such strongly damped phonons, it was typically a factor of 1.4 from the measured value, and mostly too low."}, "notes": ["The crystal is taken as perfectly ordered, and any mixing of its elements on one kind of site, as in a solid solution, would usually lower the conductivity, and greatly if their masses differ widely.", "The conductivity is a mean over directions, for the perfect lattice as it is at 0 K, whether or not that survives to this temperature.", "The force constants were fitted to the forces in 70 randomly displaced supercells, with Born charges found by perturbation theory with r²SCAN.", "The strongest bonds set the cubic forces' share, which says little of a loosely held atom.", "The carriers' medians are weighted by the heat that each mode carries, and that of the free path needn't be the product of the other two. These medians follow whichever modes still carry the heat, so more scattering can raise them.", "Branches are counted from the lowest at each wavevector.", "The phonons' mesh has 135 wavevectors, and a listed mode's share of the heat is that of all its equivalent wavevectors together. The modes nearest Γ also stand for the longer waves that the mesh misses, so their shares, and those of the lowest frequencies, depend on the mesh. The four-phonon rates are sampled at random, so the lifetime and share of a mode that is scattered mostly that way can be far off.", "Tunnelling between branches is in the conductivity, and is left out of the shares of the heat and of the medians.", "An element's sites are numbered in the order in which the structure lists them.", "Wavevectors q are in the reciprocal axes of the conventional cell.", "The remaining notes are on the crystal's structure and ground state.", "The gap of a halide in r²SCAN is typically 25 to 35% too narrow, by our tests."], "caution": "Some of these results are doubtful; see the notes after them.", "values": {"conductivity_W_per_m_K": 1.8, "conductivity_by_axis_W_per_m_K": {"a": 1.9, "b": 1.8, "c": 1.9}, "principal_conductivities_W_per_m_K": [1.8, 1.8, 1.9], "isotopically_pure_conductivity_W_per_m_K": 1.8, "conductivity_in_100_nm_grains_W_per_m_K": 1.7, "conductivity_by_axis_within_one_100_nm_grain_W_per_m_K": {"a": 1.6, "b": 1.6, "c": 1.7}, "frequency_below_which_heat_is_carried_in_100_nm_grains_cm-1": {"50%": 56, "90%": 266}, "percent_of_heat_by_the_lowest_three_branches_in_100_nm_grains": 74, "lattice_thermal_diffusivity_mm2_per_s": 0.62, "isochoric_heat_capacity_MJ_per_m3_K": 3.0, "heat_carriers": {"median_free_path_nm": 13, "median_speed_km_per_s": 3.0, "median_lifetime_ps": 3.9, "percent_of_heat_capacity_that_carries_half_the_heat": 0.48}, "frequency_below_which_heat_is_carried_cm-1": {"50%": 53, "90%": 197}, "percent_of_heat_by_frequency_cm-1": {"0 to 100": 83, "100 to 200": 7, "200 to 300": 2, "300 to 400": 2, "400 to 500": 1, "500 to 600": 3, "over 600": 2}, "percent_of_heat_by_branch": {"1": 36, "2": 26, "3": 16, "4": 2, "5": 1, "6": 1, "7 to 108": 18}, "modes_that_carry_the_most_heat": [{"branch": 1, "at": "q = (1/5, 1/9, −1/3)", "equivalent_wavevectors": 4, "frequency_cm-1": 31, "speed_km_per_s": 3.7, "lifetime_ps": 9.8, "percent_of_heat": 4.8}, {"branch": 1, "at": "q = (0, 1/9, 0)", "equivalent_wavevectors": 2, "frequency_cm-1": 21, "speed_km_per_s": 3.0, "lifetime_ps": 25, "percent_of_heat": 3.3}, {"branch": 1, "at": "q = (1/5, 0, 0)", "equivalent_wavevectors": 2, "frequency_cm-1": 25, "speed_km_per_s": 2.7, "lifetime_ps": 22, "percent_of_heat": 3.2}, {"branch": 1, "at": "q = (1/5, 1/9, 0)", "equivalent_wavevectors": 4, "frequency_cm-1": 34, "speed_km_per_s": 3.7, "lifetime_ps": 6.9, "percent_of_heat": 3.0}, {"branch": 2, "at": "q = (1/5, 1/9, −1/3)", "equivalent_wavevectors": 4, "frequency_cm-1": 37, "speed_km_per_s": 3.2, "lifetime_ps": 8.0, "percent_of_heat": 3.0}, {"branch": 1, "at": "q = (1/5, 0, −1/3)", "equivalent_wavevectors": 2, "frequency_cm-1": 31, "speed_km_per_s": 3.3, "lifetime_ps": 11, "percent_of_heat": 2.8}, {"branch": 2, "at": "q = (1/5, 1/9, 0)", "equivalent_wavevectors": 4, "frequency_cm-1": 40, "speed_km_per_s": 4.0, "lifetime_ps": 5.2, "percent_of_heat": 2.7}, {"branch": 1, "at": "q = (0, 1/9, 1/3)", "equivalent_wavevectors": 4, "frequency_cm-1": 33, "speed_km_per_s": 2.9, "lifetime_ps": 8.4, "percent_of_heat": 2.7}], "heat_capacity_weighted_anharmonic_linewidth_percent_of_frequency": 5.2, "cubic_forces_at_classical_thermal_displacements_percent_of_harmonic": 23, "four_phonon_percent_of_heat_carrying_phonons_scattering": 17, "tunnelling_percent_of_conductivity": 35}, "structure": {"cell": {"a": 8.625, "b": 5.324, "c": 11.562, "beta": 118.06}, "sites": [["Y", "4e", 0.189, 0.2391, 0.2636], ["Ge", "4e", 0.2746, 0.7423, 0.0428], ["F", "4e", 0.0352, 0.606, 0.7258], ["F", "4e", 0.0394, 0.7383, 0.9526], ["F", "4e", 0.2612, 0.5531, 0.1678], ["F", "4e", 0.2724, 0.0182, 0.1315], ["F", "4e", 0.2827, 0.042, 0.4604], ["F", "4e", 0.2923, 0.5665, 0.4217], ["F", "4e", 0.4904, 0.2301, 0.3635]], "relaxed_in": "r²SCAN", "starting_structure": "a guess, made by putting other elements into another crystal's structure, and relaxing or resizing it with learned potentials"}, "ground_state": {"method": "r²SCAN", "program": "dft", "energy_above_hull_meV_per_atom": 0, "magnetic_order": "none"}, "notes_on_the_results": {"notes": ["The direction of the lowest principal value lies along b.", "The conductivity would be 15% higher without four-phonon scattering, and unchanged in the relaxation-time approximation.", "Our own correction for the longest sound waves, which phono3py's mesh samples poorly, gives 13% of the conductivity.", "The grains' walls are taken to scatter every phonon. The conductivity in grains includes 0.64 W/(m K) of tunnelling, which was calculated again with the walls' scattering added to the modes' widths. The values by axis within one grain include tunnelling.", "Tunnelling isn't calculated again for the mean values without four-phonon scattering and with one isotope of each element, but is held at 0.64 W/(m K).", "By the fitted force constants, the lowest optical mode at Γ is 76 cm⁻¹, with 85% of its kinetic energy on F (27% on F5 and 17% on F6) and 13% on Y; and the lowest mode of the waves that double the cell, at q = (1/2, 0, 0), is 48 cm⁻¹, moving the atoms mostly along b, with 42% of its kinetic energy on F, 33% on Y and 25% on Ge. A mode can be low because its atoms are heavy, so these shares needn't show which atom is held most loosely.", "At 600 K its phonons are strongly damped. Heat then also shifts their frequencies, which is left out, and can change the value by a third or more.", "A separate calculation of its harmonic spectrum, by frozen waves, found no imaginary mode at its own wavevectors.", "The remaining notes are on the crystal's structure and ground state.", "Learned potentials relaxed some other structures of this formula and put them higher, and DFT didn't calculate them, so one may still be lower."]}, "run_times": {"this_property": ["Drawing of randomly displaced supercells: 4 s on 4 vCPUs (Intel Xeon).", "r²SCAN single point, 74 runs: from 8 s (108 atoms, 4 k-points) to 51 s (144 atoms, 4 k-points) on 16 vCPUs, summing to 26 min.", "r²SCAN DFPT permittivity and Born charges with their ground state (36 atoms, 24 k-points, further k-points of its own for the field's response): 23 s on 16 vCPUs (AMD EPYC).", "phono3py and FourPhonon, phonon Boltzmann transport with three-phonon scattering and randomly sampled four-phonon processes, after a fit of force constants to given forces (36 atoms, 135 three-phonon q-points): 14 min on 16 vCPUs (Intel Xeon).", "Together these used 11 vCPU-hours."]}}